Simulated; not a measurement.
{"formula": "AlIr2O6", "space_group": "P321", "property": "orbital make-up of the electronic states", "method": {"name": "r²SCAN, with Löwdin's projections of the states", "program": "our DFT code", "known_error": "In our tests on 61 crystals, our DFT code and VASP agreed within 0.05 eV on a centre and 1 point on a share nine times in ten, but another choice of orbitals often changes a share by 10 to 60% of itself, and typically moves a centre by 0.1 eV, or by 0.3 for an early metal's d and 0.7 for a metal's p."}, "notes": ["Our DFT code projects the states on free atoms' orbitals, made orthogonal by Löwdin's method, and our own script averages over energy, so counts and shares are approximate.", "A shell's centre is the mean energy of the middle 80% of its filled states, over all its element's atoms, and its marks are the means around their 10% and 90% points. Its count includes its share of the bonds, so a formally empty shell has one too.", "What a shell has below the lowest energy that is counted, as in the 2s bands of N, O and F, is left out, so its count can be short.", "Energies are from the Fermi level, and states are counted down to −12 eV. A shell may have gaps between its marks, so its centre is a mean and needn't be a level. Weight in a distant band can pull a mark far out, and the centre too.", "Densities of states are of both spins, and are converged to about 5%, except beside narrow peaks and in dips. Those at the Fermi level are averaged over about 0.1 eV, so beside a steep edge they take in its tail.", "The rest of the states lies in shells that aren't named, such as most elements' outer s, or in no orbital, as between the atoms. Most metals' empty p shells aren't projected on, so their neighbours' counts and shares take in part of that weight.", "These states are calculated without spin–orbit coupling, which would split Ir 5d.", "The remaining notes are on the crystal's structure and ground state.", "Without a U, r²SCAN can turn an insulating oxide or halide with moments into a metal.", "The magnetic orders were compared without spin–orbit coupling, which is strong on Ir, and can change which is lowest.", "r²SCAN can give a metal moments that are too large, or that the real one lacks, and can choose the wrong order."], "caution": "The crystal's structure or ground state is in some doubt; see the notes after the results.", "structure": {"cell": {"a": 8.5, "c": 4.258}, "sites": [["Al", "1a", 0, 0, 0], ["Al", "2d", "1/3", "2/3", 0.4931], ["Ir", "3e", 0.3459, 0, 0], ["Ir", "3f", 0.6805, 0, 0.5], ["O", "6g", 0.1025, 0.215, 0.2307], ["O", "6g", 0.1193, 0.5738, 0.2557], ["O", "6g", 0.2158, 0.4519, 0.7286]], "relaxed_in": "r²SCAN", "starting_structure": "a calculated one from the Alexandria database"}, "values": {"filled_shells": {"Al 3p": {"electrons_per_atom": 0.6, "centre_eV": -6.06, "lower_mark_eV": -8.3, "upper_mark_eV": -2.4}, "Ir 5d": {"electrons_per_atom": 6.6, "centre_eV": -3.78, "lower_mark_eV": -7.9, "upper_mark_eV": -0.5}, "O 2p": {"electrons_per_atom": 4.9, "centre_eV": -4.79, "lower_mark_eV": -7.9, "upper_mark_eV": -1.6}}, "states_at_the_fermi_level_per_eV_per_atom": 0.44, "mean_states_per_eV_per_atom_in_ranges_from_the_fermi_level": {"−1.5 to 0 eV": 0.52, "−0.3 to 0 eV": 0.58, "0 to 0.3 eV": 0.41, "0 to 1.5 eV": 0.22}, "shares_at_the_fermi_level_percent": {"Ir 5d": 52, "O 2p": 46, "the rest": 2}, "states_at_the_fermi_level_per_eV_per_atom_of_its_element": {"Al 3p": 0.017, "Ir 5d": 1.01, "O 2p": 0.3}}, "ground_state": {"method": "r²SCAN", "program": "our DFT code", "energy_above_hull_meV_per_atom": 56, "magnetic_order": "antiferromagnetic", "kind_of_order_is_decided_in_this_method": false}, "notes_on_the_results": {"notes": ["Within 1.5 eV of the Fermi level the density of states, per eV and atom and averaged over about 0.1 eV, is highest (0.62) at −0.60 eV. It stays above half of that from −1.88 to +0.83 eV, which reaches beyond those 1.5 eV. Within 1.5 eV of the Fermi level it is lowest (0.000) at the upper end of that range.", "The remaining notes are on the crystal's structure and ground state.", "The magnetic order is undecided, since the lowest states are too close to rank with confidence.", "In its magnetic order, a distortion strains the crystal by up to 0.3% and shifts atoms by up to 0.02 Å, which is averaged out in the structure that is given."]}, "run_times": {"this_property": ["Our DFT code, r²SCAN single point with density of states (54 atoms, 120 k-points, 640-point k-mesh for the density of states, spin-polarised): 13 min on 16 vCPUs (AMD EPYC)."]}}